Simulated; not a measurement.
{"fragment": "SiO", "formula": "SiO", "face": "δ-Ni₂Si(100)", "about": "Part of a survey of atoms and small clusters of C, B, Si and P, some with N or O, which a precursor or co-reactant might leave in the thermal atomic layer deposition of Ni2Si on itself. The slab was cut from the crystal at rev-vdW-DF2's lattice (a = 5.016, b = 3.715, c = 7.040 Å), and is 6.9 Å thick, with its lowest 44% of atoms held and Ni outermost. In rev-vdW-DF2 it had the lowest surface energy, by only 1 to 3%, of 57 endings of 9 low-index faces that aren't polar, each in its smallest cell, at chemical potentials midway between those of the film's equilibria with its two neighbouring solids. In rev-vdW-DF2's tests of this slab with Cl, CO and an adatom, a finer k-mesh than the energies' moved an energy of adsorption by up to 0.007 eV (0.5%), a wider cell (where the site was the same) by 0.009 eV (0.7%), and more held layers by 0.07 eV (5.0%), where the percentages are of those energies' mean size. The film is taken to be this form of the crystal, though it may grow in another, or be amorphous.", "method": "Plane-wave PAW DFT. rev-vdW-DF2 made the structures and vibrations, from starts that learned potentials proposed, and r²SCAN+rVV10, optB88-vdW and RPBE are single points on those structures. optB88-vdW is close kin to rev-vdW-DF2, so their agreement shows little, and RPBE has no dispersion, so it binds large fragments too weakly. A star marks what is adsorbed. Each fragment is alone in its cell on a clean face, where a film that grows is crowded and rough. Energies are electronic, with no zero-point energy unless they say so. The slab is Ni48Si24, with its lowest 32 atoms held, in a cell of 1.05 nm² by 22.5 Å, with a dipole correction. Its k-mesh is 2×2 shifted for structures and 3×3 for energies, which are extrapolated from a Gaussian smearing of 0.2 eV. Each energy had a search for lower electronic states. rev-vdW-DF2's also tested for a magnet, and the other methods have spin only where it found one. Free molecules and solids were relaxed in rev-vdW-DF2 too, in cells and meshes of their own, and each method has one cutoff for them and the slab. Atoms count as bonded within 1.22 times the sum of their covalent radii plus 0.1 Å, and hollows of different stacking aren't told apart. Wavenumbers are with the slab held still, so by the reduced mass the stretch of a bond to one of its atoms is too low, by up to about half where that atom is much the lighter.", "search": "The learned potential PET-MAD relaxed 40 starts, which were made by docking it at random sites. It then tried 16 changes to the lowest. Another learned potential relaxed 48 more starts. DFT relaxed 5 of the proposed structures.", "known_errors": ["Against 9 binding energies of H, O and small molecules on Ru, Rh and Ir, derived from measurements, the mean absolute error was 0.33 eV (29% of the mean size) in rev-vdW-DF2, 0.49 (43%) in r²SCAN+rVV10, 0.33 (29%) in optB88-vdW and 0.29 (25%) in RPBE. In rev-vdW-DF2, all of them were too strong. RPBE's error is mostly that of NH₃ and two alkanes, which it binds too weakly or not at all. In rev-vdW-DF2, 7 differences between them of over 0.2 eV (0.61 on average) were 25% off, and 100% had the right sign. So rev-vdW-DF2 missed our pass mark (0.2 eV and 25%, with differences under 50% off and 85% right in sign). Trends between faces are barely tested. No measured case had a halogen, a precursor or a large ligand, or was on Mo or a compound.", "No measured case had B, Si, P, a bare cluster or a C–C scission, and the error in an energy of formation grows with each atom.", "A random 75 early fragments were searched again, about three times as hard and from another seed. In rev-vdW-DF2 that found a state over 0.1 eV lower (3% of a mean formation energy) in 6 of them, by at most 0.8 eV. The larger ones among them had had about 50 to 65 starts on PET-MAD, where later ones have 112."], "adsorption_energy_eV": {"reaction": "SiO(g) → SiO*", "rev-vdW-DF2": -2.47, "r²SCAN+rVV10": -2.93, "optB88-vdW": -2.33, "RPBE": -1.83, "range": "1.10 eV, 46% of their mean size (0.60 eV without RPBE)", "signs": "agree"}, "formation_energy_eV": {"reaction": "H2O(g) + SiH4(g) → SiO* + 3 H2(g)", "rev-vdW-DF2": -1.16, "r²SCAN+rVV10": -1.17, "optB88-vdW": -1.1, "RPBE": -0.47, "range": "0.70 eV, 72% of their mean size (0.07 eV without RPBE)", "signs": "agree"}, "desorption": {"about": "Whole, by detailed balance with an ideal gas, assuming that every collision sticks with no barrier, on 15 sites a nm². It may react sooner. The adsorbate's atoms vibrate harmonically on a rigid slab, with imaginary modes and those under 50 cm⁻¹ raised to that, which understates the entropy of what is loosely bound.", "°C": [200, 300, 400], "rev-vdW-DF2_zero_point_change_on_adsorbing_eV": 0.04, "free_energy_of_adsorption_at_10_Pa_eV": {"rev-vdW-DF2": [-1.24, -0.99, -0.75], "r²SCAN+rVV10": [-1.7, -1.45, -1.21], "optB88-vdW": [-1.1, -0.85, -0.61], "RPBE": [-0.6, -0.35, -0.11]}, "log10_rate_constant_per_s": {"rev-vdW-DF2": [-9.2, -4.7, -1.6], "r²SCAN+rVV10": [-14.0, -8.7, -5.0], "optB88-vdW": [-7.6, -3.4, -0.5], "RPBE": [-2.3, 0.9, 3.2], "range": [11.7, 9.6, 8.2], "range_without_RPBE": [6.4, 5.3, 4.5]}}, "in_rev-vdW-DF2": {"bonded": "O to 1 Ni and 1 Si; Si to 3 Ni and 1 Si", "bonds_to_the_slab_Å": {"O1–Si(s)": [1.77], "O1–Ni(s)": [2.13], "Si2–Ni(s)": [2.23, 2.31, 2.69], "Si2–Si(s)": [2.7]}, "own_bonds_Å": {"O1–Si2": 1.74}, "bader_charge_e": -0.52, "bader_charges_e": {"O1": -1.51, "Si2": 0.99}, "work_function_eV": {"clean": 4.95, "with_it": 5.01}, "d_band_centre_of_the_bonded_atoms_when_clean_eV": -1.52, "largest_move_of_a_slab_atom_Å": 0.13, "wavenumbers_cm-1": "135 212 216 244 436 610", "poses_and_their_eV_above_it_on_the_structures_mesh": [["O to 1 Ni and 1 Si; Si to 3 Ni and 1 Si", 0.0], ["O to 1 Ni; Si to 2 Ni and 1 Si", 0.11], ["O to 1 Si; Si to 3 Ni and 3 Si", 0.26], ["O to 2 Ni; Si to 4 Ni and 1 Si", 0.42]], "structure_Å": "O1 0.00 0.00 1.04; Si2 -0.17 1.72 1.22; Si(s) -0.09 -0.73 -0.57; Ni(s) 1.63 0.92 0.02; Ni(s) -0.44 1.47 -1.44; Si(s) 1.10 3.08 -0.73; Ni(s) -1.17 3.33 0.05"}, "run_times": ["a search for a fragment's poses with the learned potential PET-MAD (74 atoms): 127 s on 16 vCPUs (AMD EPYC).", "relaxations with a learned potential, and not DFT (74 atoms): 4 s on one shared H100.", "rev-vdW-DF2 relaxation of a slab, 6 runs (72 to 74 atoms): 23 to 154 s each on 16 vCPUs (AMD EPYC, Intel Xeon).", "rev-vdW-DF2 single point on a slab, with a search for lower electronic states, 3 runs (72 to 74 atoms): 21 to 218 s each on 16 vCPUs (AMD EPYC).", "r²SCAN+rVV10 single point on a slab, with a search for lower electronic states, 2 runs (72 to 74 atoms): 89 to 245 s each on 16 vCPUs (AMD EPYC, Intel Xeon).", "optB88-vdW single point on a slab, with a search for lower electronic states, 2 runs (72 to 74 atoms): 32 to 35 s each on 16 vCPUs (AMD EPYC).", "RPBE single point on a slab, with a search for lower electronic states, 2 runs (72 to 74 atoms): 25 to 26 s each on 16 vCPUs (AMD EPYC).", "rev-vdW-DF2 force constants of an adsorbate by finite differences in the DFT code (74 atoms): 128 s on 16 vCPUs (AMD EPYC)."]}